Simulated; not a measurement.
{"material": "amorphous SiO₂/largely crystalline HfO₂ with an oxide layer of 75% Yb and 25% Mg", "family": "dipole layers between amorphous silica and largely crystalline hafnia", "design": {"dopant": "Mg", "codopant": "Yb", "share": 75}, "added_cations_1e14_per_cm2": {"Mg": 1.81, "Yb": 5.44}, "method": "Learned potentials made this structure. NEP89 quenched the two films, and PET-MAD relaxed them, and then, with every mass set to 25 u, melted the middle of the stack at 5000 K, held it at 3200 K for 4.5 ps, cooled it to 1400 K in 9 ps and then to 100 K, and relaxed it. r²SCAN in VASP at 420 eV (PAW, Γ point, dipole correction) then relaxed it for up to 12 steps, towards 0.12 eV/Å. Atoms tagged 0 stayed where the potentials put them, and those tagged 2 moved as one body. A threshold shift is the vacuum step of a blank, which is the same stack with a layer of HfO₂, less this stack's. The learned potential is poor for open 4f shells, so it melted Lu in place of Yb, and only the DFT relaxation tells the two apart. There Yb is trivalent, with its 4f electrons held in the core, so their levels are left out of the gap. Our DFT code has no PAW file of Eu, Gd or Yb with 4f in the core, so VASP calculated these cells. The undoped ones are our DFT code's.", "check_against_measurements": "This method missed its check: for six elements, differences between mean shifts were 0.32 V off, where 0.25 was allowed and predicting no change gives 0.44. That supports a large change's direction, and not its size. The other quantities are unchecked. No measured shift was compared for Yb.", "limits": "There is no silicon channel, gate metal or fixed charge, and the layer was put at the interface by hand. The potentials have no explicit long-range electrostatics. PET-MAD's energies favour large dipoles more than r²SCAN's do, so it probably exaggerates differences between layers. The slab's free faces can set its gap. The melt's height is fixed by an assumed volume for each oxide, which the added thickness mostly repeats.", "note": "This is one small glass. Its step scatters from glass to glass by 0.6 to 1.2 V, depending on the layer, so only the mean of many is a prediction. A state's shares are of its weight inside VASP's PAW spheres, and another division would give other shares.", "zero_of_the_shifts": "The blank only adds HfO₂ to HfO₂, which should shift nothing, yet its vacuum step lies 0.26 ± 0.05 V from that of the stack with no layer, for an unknown cause. So the zero of these shifts is unsure by about that much, and those from the blank were mostly more negative than the measured ones.", "threshold_shift_of_all_cells_V": {"mean": -0.277, "standard_error": 0.067, "cells": 126, "mean_from_the_stack_with_no_layer": -0.003}, "r2SCAN": {"vacuum_step_hafnia_less_silica_eV": -1.89, "slab_gap_eV": 4.057, "highest_filled_state_shares": {"O": 0.95, "Si": 0.0, "Hf": 0.01, "Yb": 0.04, "Mg": 0.0}, "lowest_empty_state_shares": {"O": 0.14, "Si": 0.0, "Hf": 0.86, "Yb": 0.0, "Mg": 0.0}, "threshold_shift_V": 0.341, "largest_force_left_eV_per_angstrom": 0.351, "dopants": {"Mg": {"effective_coordination_number": 3.92, "oxygen_bond_angstrom": 2.054, "share_of_its_oxygens_on_Si": 0.43, "share_of_its_oxygens_on_Hf": 0.86}, "Yb": {"effective_coordination_number": 4.82, "oxygen_bond_angstrom": 2.186, "share_of_its_oxygens_on_Si": 0.6, "share_of_its_oxygens_on_Hf": 0.48}}, "Si_O_Si_bridges": 39, "oxygens_on_one_Si": 18, "O_O_bonds": 0}, "structure_from_the_learned_potentials": {"cell_angstrom": [10.5, 10.5, 29.0], "elements": "O O Si O O O O O O O Si O O O Si Si O O Si Si O O Si Si O O Si O Si Si O Si Si Si Si Si O Si Si O Si O Si O O O O O Si O O O O O O Si O O O O O O O Si O O Si O O O O O Hf O O Hf O O O O O Hf Hf Hf O Hf O O O O Hf O O O Hf O O Hf Hf O O O O O O O Hf O O O Hf Hf Hf O O O O O O O O Hf O O O Hf Hf Hf O Hf O Hf O O Hf O O O O Hf Hf Hf O O O O O O Yb Mg Yb O Yb Yb Mg O O O Yb Yb O O O", "tags": "0101110100101101000010010111110001110000000001010000111101111101111110002112122122111122222122111122112112122111211221212211211212222112112212211111111111111111111", "positions_angstrom": [[8.918, 8.432, 8.448], [3.322, 0.036, 12.443], [9.775, 1.052, 7.215], [7.943, 10.26, 10.117], [9.63, 8.494, 10.992], [5.524, 0.178, 11.017], [4.837, 8.443, 8.046], [2.564, 6.687, 13.882], [6.283, 1.078, 8.662], [0.777, 1.049, 6.627], [5.874, 7.278, 11.245], [5.702, 6.305, 5.618], [0.647, 0.191, 11.071], [4.975, 6.614, 10.062], [7.134, 6.383, 6.49], [10.389, 9.56, 11.946], [3.78, 4.45, 5.363], [2.109, 9.531, 5.502], [1.842, 8.138, 6.344], [5.511, 2.351, 8.017], [6.803, 5.448, 17.954], [2.535, 3.349, 7.317], [4.111, 5.93, 6.014], [9.412, 4.07, 10.441], [6.579, 3.515, 7.794], [9.324, 10.413, 12.852], [0.377, 1.418, 10.064], [4.897, 4.097, 15.857], [1.328, 7.082, 12.885], [8.405, 8.736, 9.945], [4.159, 5.885, 7.638], [8.142, 3.76, 7.516], [2.794, 3.078, 8.886], [10.339, 3.974, 16.99], [1.634, 5.031, 10.943], [8.175, 10.112, 14.082], [8.94, 2.442, 6.915], [2.239, 0.499, 6.201], [9.228, 8.556, 6.858], [8.087, 7.658, 6.088], [5.133, 6.892, 8.481], [8.111, 5.044, 6.491], [3.501, 2.99, 6.052], [4.367, 2.756, 9.085], [4.866, 2.257, 6.542], [9.999, 2.546, 10.879], [2.849, 6.98, 5.695], [4.761, 1.409, 15.94], [3.508, 9.333, 8.376], [3.264, 0.193, 7.482], [6.653, 6.576, 8.033], [2.259, 8.384, 7.913], [7.183, 7.824, 10.46], [1.81, 6.612, 11.381], [0.156, 5.045, 10.259], [4.224, 9.824, 11.365], [0.204, 7.961, 6.401], [2.577, 4.448, 9.751], [7.178, 2.14, 10.976], [6.337, 6.42, 12.518], [4.885, 8.402, 11.955], [8.866, 4.534, 16.647], [8.663, 4.085, 9.027], [6.734, 0.834, 10.208], [3.434, 9.584, 9.956], [8.319, 8.019, 19.222], [3.927, 2.827, 16.044], [1.781, 1.968, 9.496], [9.133, 10.101, 15.412], [9.102, 10.183, 6.606], [2.8, 1.732, 5.27], [9.939, 0.973, 8.835], [10.38, 8.04, 23.304], [1.635, 10.007, 19.977], [8.58, 2.693, 19.526], [6.88, 2.792, 23.306], [0.05, 6.191, 13.464], [1.633, 4.085, 23.678], [3.38, 1.317, 21.916], [5.121, 2.675, 19.529], [10.379, 9.292, 21.72], [3.38, 2.791, 23.304], [5.205, 1.28, 18.04], [6.928, 4.314, 15.886], [10.396, 10.173, 17.912], [10.25, 9.11, 19.653], [8.63, 1.646, 23.73], [3.38, 6.568, 21.918], [6.881, 6.567, 21.918], [8.629, 9.335, 23.678], [8.631, 5.455, 22.205], [10.449, 4.802, 18.432], [10.381, 6.569, 21.914], [1.629, 1.644, 23.728], [3.244, 3.73, 19.59], [8.666, 10.455, 20.038], [4.804, 7.282, 16.498], [8.839, 6.288, 18.259], [3.38, 8.041, 23.305], [5.13, 1.645, 23.729], [1.074, 4.723, 16.271], [3.328, 2.513, 17.579], [10.38, 1.318, 21.917], [1.567, 7.549, 16.521], [1.654, 2.521, 19.565], [5.131, 6.895, 23.73], [3.267, 8.656, 16.484], [6.879, 9.29, 21.721], [10.379, 4.042, 21.723], [5.098, 0.033, 20.04], [6.886, 9.322, 19.629], [6.918, 3.89, 19.529], [6.882, 8.04, 23.305], [0.232, 7.303, 19.029], [6.804, 2.661, 17.553], [5.126, 4.086, 23.678], [8.627, 4.087, 23.68], [4.282, 9.246, 14.894], [6.88, 1.318, 21.918], [7.329, 0.956, 13.987], [8.633, 6.894, 23.73], [5.13, 0.204, 22.205], [5.145, 5.203, 20.052], [3.058, 7.603, 18.566], [3.38, 4.041, 21.72], [1.619, 6.112, 18.09], [4.951, 6.375, 18.311], [1.629, 0.205, 22.203], [3.398, 5.088, 18.006], [5.13, 5.455, 22.206], [5.13, 9.335, 23.678], [8.629, 0.206, 22.205], [6.88, 4.04, 21.722], [1.814, 10.079, 15.758], [3.523, 9.208, 19.664], [1.628, 9.336, 23.676], [1.892, 5.274, 20.06], [8.394, 5.308, 20.064], [3.38, 9.29, 21.721], [10.38, 2.791, 23.306], [0.017, 8.989, 16.261], [1.629, 5.455, 22.206], [1.629, 6.895, 23.73], [9.359, 7.439, 16.709], [8.551, 4.428, 11.74], [10.434, 2.375, 17.192], [5.361, 8.011, 19.45], [7.842, 3.802, 14.196], [8.271, 2.317, 12.675], [10.412, 3.431, 19.91], [5.659, 7.651, 14.33], [3.638, 10.195, 17.883], [8.594, 1.296, 17.984], [3.254, 0.52, 14.412], [1.579, 1.302, 17.984], [2.815, 2.759, 14.87], [1.735, 4.124, 12.269], [6.803, 0.001, 17.999], [1.896, 4.718, 14.238], [8.315, 5.794, 13.369], [6.975, 6.099, 15.107], [0.893, 8.68, 12.884], [7.439, 8.694, 13.914]]}, "structure_after_r2SCAN": {"cell_angstrom": [10.5, 10.5, 29.0], "elements": "O O Si O O O O O O O Si O O O Si Si O O Si Si O O Si Si O O Si O Si Si O Si Si Si Si Si O Si Si O Si O Si O O O O O Si O O O O O O Si O O O O O O O Si O O Si O O O O O Hf O O Hf O O O O O Hf Hf Hf O Hf O O O O Hf O O O Hf O O Hf Hf O O O O O O O Hf O O O Hf Hf Hf O O O O O O O O Hf O O O Hf Hf Hf O Hf O Hf O O Hf O O O O Hf Hf Hf O O O O O O Yb Mg Yb O Yb Yb Mg O O O Yb Yb O O O", "tags": "0101110100101101000010010111110001110000000001010000111101111101111110002112122122111122222122111122112112122111211221212211211212222112112212211111111111111111111", "positions_angstrom": [[8.918, 8.432, 8.448], [3.313, 0.049, 12.415], [9.775, 1.052, 7.215], [7.954, 10.27, 10.12], [9.63, 8.5, 11.003], [5.531, 0.197, 11.019], [4.837, 8.443, 8.046], [2.652, 6.763, 13.814], [6.283, 1.078, 8.662], [0.777, 1.049, 6.627], [5.884, 7.287, 11.234], [5.702, 6.305, 5.618], [0.681, 0.18, 11.022], [4.977, 6.611, 10.066], [7.134, 6.383, 6.49], [10.416, 9.581, 11.918], [3.78, 4.45, 5.363], [2.109, 9.531, 5.502], [1.842, 8.138, 6.344], [5.511, 2.351, 8.017], [6.971, 5.555, 17.888], [2.535, 3.349, 7.317], [4.111, 5.93, 6.014], [9.44, 4.085, 10.418], [6.579, 3.515, 7.794], [9.377, 10.479, 12.808], [0.384, 1.423, 10.049], [5.062, 4.2, 15.79], [1.388, 7.13, 12.841], [8.411, 8.746, 9.941], [4.159, 5.885, 7.638], [8.142, 3.76, 7.516], [2.794, 3.078, 8.886], [10.51, 4.103, 16.935], [1.668, 5.073, 10.903], [8.27, 10.179, 14.066], [8.94, 2.442, 6.915], [2.239, 0.499, 6.201], [9.228, 8.556, 6.858], [8.087, 7.658, 6.088], [5.133, 6.892, 8.481], [8.111, 5.044, 6.491], [3.501, 2.99, 6.052], [4.367, 2.756, 9.085], [4.866, 2.257, 6.542], [10.023, 2.561, 10.877], [2.849, 6.98, 5.695], [4.944, 1.521, 15.885], [3.508, 9.333, 8.376], [3.264, 0.193, 7.482], [6.653, 6.576, 8.033], [2.259, 8.384, 7.913], [7.182, 7.839, 10.442], [1.835, 6.66, 11.328], [0.185, 5.057, 10.232], [4.238, 9.831, 11.354], [0.204, 7.961, 6.401], [2.6, 4.468, 9.724], [7.21, 2.14, 10.981], [6.39, 6.456, 12.513], [4.91, 8.419, 11.951], [9.035, 4.662, 16.609], [8.663, 4.085, 9.027], [6.744, 0.842, 10.205], [3.443, 9.575, 9.956], [8.512, 8.141, 19.137], [4.101, 2.933, 15.989], [1.782, 1.981, 9.492], [9.285, 10.165, 15.357], [9.102, 10.183, 6.606], [2.8, 1.732, 5.27], [9.939, 0.973, 8.835], [10.579, 8.127, 23.201], [1.833, 10.109, 19.883], [8.764, 2.816, 19.438], [7.078, 2.879, 23.204], [0.133, 6.226, 13.435], [1.832, 4.172, 23.575], [3.579, 1.404, 21.814], [5.313, 2.79, 19.432], [10.577, 9.378, 21.618], [3.579, 2.878, 23.202], [5.417, 1.389, 17.948], [7.109, 4.411, 15.868], [10.55, 10.267, 17.83], [10.436, 9.218, 19.564], [8.829, 1.733, 23.628], [3.579, 6.655, 21.816], [7.08, 6.654, 21.815], [8.827, 9.422, 23.576], [8.829, 5.542, 22.103], [10.639, 4.928, 18.373], [10.58, 6.656, 21.812], [1.828, 1.731, 23.626], [3.441, 3.832, 19.501], [8.855, 10.567, 19.954], [4.953, 7.379, 16.446], [9.018, 6.408, 18.199], [3.579, 8.128, 23.203], [5.328, 1.732, 23.627], [1.251, 4.834, 16.21], [3.519, 2.622, 17.523], [10.578, 1.405, 21.815], [1.751, 7.669, 16.482], [1.849, 2.632, 19.478], [5.329, 6.982, 23.628], [3.439, 8.761, 16.442], [7.078, 9.377, 21.619], [10.578, 4.129, 21.621], [5.306, 0.137, 19.968], [7.082, 9.431, 19.542], [7.108, 3.997, 19.445], [7.08, 8.127, 23.202], [0.42, 7.411, 18.983], [7.002, 2.77, 17.478], [5.324, 4.173, 23.576], [8.825, 4.174, 23.578], [4.406, 9.336, 14.838], [7.079, 1.405, 21.816], [7.415, 1.02, 13.997], [8.831, 6.981, 23.628], [5.329, 0.292, 22.103], [5.331, 5.31, 19.971], [3.246, 7.71, 18.518], [3.578, 4.128, 21.618], [1.803, 6.234, 18.048], [5.126, 6.485, 18.251], [1.827, 0.292, 22.1], [3.576, 5.201, 17.938], [5.328, 5.542, 22.103], [5.328, 9.422, 23.576], [8.827, 0.293, 22.103], [7.078, 4.127, 21.62], [1.988, 10.214, 15.772], [3.73, 9.325, 19.577], [1.827, 9.422, 23.574], [2.091, 5.374, 19.983], [8.572, 5.42, 19.979], [3.579, 9.376, 21.618], [10.579, 2.878, 23.204], [0.197, 9.092, 16.186], [1.828, 5.542, 22.103], [1.827, 6.982, 23.628], [9.569, 7.546, 16.668], [8.585, 4.461, 11.717], [10.606, 2.502, 17.144], [5.562, 8.134, 19.34], [8.023, 3.865, 14.205], [8.325, 2.37, 12.653], [10.607, 3.524, 19.814], [5.766, 7.713, 14.303], [3.881, 10.292, 17.807], [8.784, 1.39, 17.922], [3.415, 0.624, 14.367], [1.769, 1.422, 17.873], [2.96, 2.848, 14.84], [1.792, 4.173, 12.238], [7.0, 0.117, 17.927], [2.034, 4.782, 14.181], [8.405, 5.85, 13.319], [7.11, 6.174, 15.063], [0.917, 8.717, 12.878], [7.53, 8.766, 13.898]]}, "run_times": ["melt and quench of 2 cells with the learned potential PET-MAD, 64 runs (163 atoms): 2,110 to 5,695 s each on 4 vCPUs (AMD EPYC, Intel Xeon).", "r²SCAN relaxation in VASP, 128 runs (163 atoms): 940 to 15,876 s each on 16 vCPUs (AMD EPYC, Intel Xeon).", "HSE06 single point in VASP, 4 runs (163 atoms): 1,570 to 2,206 s each on 16 vCPUs (AMD EPYC)."]}